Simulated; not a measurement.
{"formula": "C18H10FeN6Pd", "space_group": "Pnnm", "property": "one free layer's structure and bands, and the energy to peel it off the crystal", "method": {"name": "r²SCAN+rVV10, with HSE06 for the gap that is marked so", "program": "dft", "known_error": "In our tests its exfoliation energies lay within the wide scatter of measurements for three crystals and 35% under the one measurement for a fourth, the gaps of 11 monolayers were on average a fifth narrower than tunnelling spectra give on a substrate (which itself narrows them), and the ionisation energies of three dichalcogenides were within 0.15 eV of the usual values on a substrate, so that with the narrow gaps their affinities came out 0.4 to 0.6 eV too large, while wide-gap BN's ionisation energy was 1.5 eV too small. Those tests were all without HSE06."}, "notes": ["X lies along the layer's a, and Y along its b.", "The layer's values leave out spin–orbit coupling.", "The shortest contact between the crystal's layers is C–H.", "The layer was relaxed with about 14 Å of vacuum between its images, keeping its symmetry, and wasn't tested for distortions or unstable vibrations. Its cell is converged to about 0.3% by its stress, with any steps made between relaxations in fixed cells.", "The space group and the ground state are the bulk crystal's, as are the sizes of the errors in the later notes, though their warnings about the method hold for the layer too.", "The remaining notes are on the crystal's structure and ground state.", "The gap in r²SCAN+rVV10 is typically 20 to 30% too narrow, by our tests."], "caution": "Some of these results are doubtful; see the notes after them.", "structure": {"free_layer": {"layer_group_in_its_standard_setting": "p2/m11", "cell": {"a": 7.175, "b": 6.975, "gamma": 90.0}, "columns": ["element", "x", "y", "height_Å"], "atoms": [["Fe", 0.0, 0.0, 0.0], ["Pd", 0.5, 0.5, 0.0], ["C", 0.0, 0.3037, -6.026], ["C", 0.0, 0.1808, -5.179], ["C", 0.0, 0.8389, -4.619], ["C", 0.0, 0.0312, -4.219], ["C", 0.0, 0.6981, -3.647], ["C", 0.0, 0.0719, -2.851], ["C", 0.0, 0.7504, -2.313], ["C", 0.3048, 0.3027, -0.227], ["C", 0.6953, 0.3027, -0.227], ["C", 0.3048, 0.6973, 0.227], ["C", 0.6953, 0.6973, 0.227], ["C", 0.0, 0.2496, 2.313], ["C", 0.0, 0.9281, 2.851], ["C", 0.0, 0.3019, 3.647], ["C", 0.0, 0.9688, 4.219], ["C", 0.0, 0.1611, 4.619], ["C", 0.0, 0.8192, 5.179], ["C", 0.0, 0.6963, 6.026], ["N", 0.0, 0.9347, -1.918], ["N", 0.1883, 0.1876, -0.255], ["N", 0.8118, 0.1876, -0.255], ["N", 0.1883, 0.8124, 0.255], ["N", 0.8118, 0.8124, 0.255], ["N", 0.0, 0.0653, 1.918], ["H", 0.0, 0.4123, -6.77], ["H", 0.0, 0.8037, -5.673], ["H", 0.0, 0.5479, -3.916], ["H", 0.0, 0.218, -2.49], ["H", 0.0, 0.6444, -1.526], ["H", 0.0, 0.3556, 1.526], ["H", 0.0, 0.782, 2.49], ["H", 0.0, 0.4521, 3.916], ["H", 0.0, 0.1963, 5.673], ["H", 0.0, 0.5877, 6.77]], "relaxed_in": "r²SCAN+rVV10"}, "bulk_crystal": {"cell": {"a": 7.077, "b": 16.955, "c": 7.066}, "sites": [["Fe", "2a", 0, 0, 0], ["Pd", "2c", 0, 0.5, 0], ["C", "4g", 0.0622, 0.2486, 0], ["C", "4g", 0.0915, 0.167, 0], ["C", "4g", 0.1243, 0.7236, 0], ["C", "4g", 0.2176, 0.3014, 0], ["C", "4g", 0.2289, 0.8577, 0], ["C", "4g", 0.27, 0.7779, 0], ["C", "4g", 0.3451, 0.3487, 0], ["C", "8h", 0.1961, 0.5124, 0.1967], ["N", "4g", 0.0508, 0.8851, 0], ["N", "8h", 0.186, 0.0129, 0.1893], ["H", "4g", 0.1512, 0.6607, 0], ["H", "4g", 0.2329, 0.1428, 0], ["H", "4g", 0.3394, 0.9017, 0], ["H", "4g", 0.4161, 0.759, 0], ["H", "4g", 0.4553, 0.3916, 0]], "relaxed_in": "r²SCAN+rVV10", "starting_structure": "a measured one from the Crystallography Open Database"}}, "values": {"exfoliation_energy_meV_per_Å2": 25.3, "exfoliation_energy_meV_per_atom": 35, "layer_band_gap_eV": 1.92, "layer_gap_is_direct": null, "layer_least_direct_gap_eV": 1.99, "layer_least_direct_gap_at": "S", "layer_band_gap_hse06_eV": 3.19, "layer_ionisation_energy_eV": 3.92, "layer_electron_affinity_eV": 1.99, "layer_magnetic_order": "none", "layer_thickness_between_outermost_nuclei_Å": 13.54, "layer_strain_when_freed_percent": {"least": -1.4, "greatest": 1.5}, "layer_spacing_in_the_crystal_Å": 8.48, "shortest_contact_between_layers_Å": 2.89}, "ground_state": {"method": "r²SCAN+rVV10", "program": "dft", "energy_above_hull_meV_per_atom": 350, "magnetic_order": "none"}, "notes_on_the_results": {"notes": ["The layer's gap comes out indirect, with its valence top at S and its conduction bottom at X, but by under 0.1 eV, too little for the method to settle.", "In HSE06, by the DFT code, at the same positions and without spin–orbit coupling, the layer's gap is 3.19 eV, direct or nearly so. If this gap lies between the filled and the empty d levels of Fe, HSE06 may overstate it, since in pyrite it sets such levels over 1 eV farther apart than GW does (Zhang and Jiang, 2021, Front. Chem. 9, 747972). The crystal's gap in HSE06 is 3.45 eV.", "The remaining notes are on the crystal's structure and ground state.", "An atom of Fe has a shortest bond of 1.89 Å, against 2.04 in the starting structure. So it may have ended in a lower spin state than the real crystal's, and then the structure, moments and gap aren't the real one's.", "The crystal's relaxation began in space group P2_12_12 with 72 atoms in the primitive cell, and ended within 0.03 Å of the higher symmetry of space group Pnnm."]}, "run_times": {"this_property": ["r²SCAN+rVV10 single point, 5 runs: from 15 s (36 atoms, 16 k-points, cell with vacuum) to 34 s (72 atoms, 32 k-points) on 16 vCPUs (AMD EPYC), summing to 1.9 min.", "r²SCAN+rVV10 relaxation in a fixed cell, 5 runs (36 atoms, 16 k-points, cell with vacuum): from 29 s (9 steps) to 46 s (8 steps) on 16 vCPUs, summing to 3.0 min.", "r²SCAN+rVV10 single point with band energies, 2 runs (36 atoms, 16 k-points, cell with vacuum): 28 s (bands at 30 k-points) and 34 s (bands at 32 k-points) on 16 vCPUs (AMD EPYC).", "HSE06 single point with band energies, 2 runs: 44 s (72 atoms, 12 k-points, bands at 1 k-point) and 48 s (36 atoms, 9 k-points, bands at 3 k-points, cell with vacuum) on 32 vCPUs (AMD EPYC).", "Together these used 2.4 vCPU-hours."]}}